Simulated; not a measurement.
{"formula": "Ag3SbS3", "space_group": "P2_1/c", "property": "effective masses", "method": {"name": "r²SCAN without spin–orbit coupling or phonons, as the bare bands' conductivity masses, averaged over each edge's carriers at 300 K", "program": "The DFT code and BoltzTraP2 26.3.1", "known_error": "In our tests against HSE06 with spin–orbit coupling, r²SCAN's mean masses were 8% off for the electrons of 12 semiconductors and 13% off for the holes of nine, which were mostly too light."}, "notes": ["A carrier's mass is the harmonic mean over directions.", "The distance to the next band is the least at one k-point, among the states within 0.1 eV of the edge.", "Coordinates of k are in the reciprocal axes of the conventional cell.", "The remaining notes are on the crystal's structure and ground state.", "r²SCAN puts Cu's and Ag's filled d levels too high, so such a compound's gap is typically 0.6 to 1.1 eV too narrow, and can close."], "structure": {"cell": {"a": 6.91, "b": 16.024, "c": 6.275, "beta": 116.4}, "sites": [["Ag", "4e", 0.0161, 0.2428, 0.3038], ["Ag", "4e", 0.0959, 0.5999, 0.5344], ["Ag", "4e", 0.424, 0.1888, 0.202], ["Sb", "4e", 0.3018, 0.0527, 0.6727], ["S", "4e", 0.0367, 0.6359, 0.9487], ["S", "4e", 0.2752, 0.0556, 0.2651], ["S", "4e", 0.4517, 0.6689, 0.6355]], "relaxed_in": "r²SCAN", "starting_structure": "a measured one from the Crystallography Open Database"}, "values": {"electron_mass_mₑ": 0.61, "electron_masses_by_direction_mₑ": {"along b": 0.47, "at 4° from the normal to the bc plane": 0.55, "at 4° from c": 1.1}, "electron_density_of_states_mass_mₑ": 0.84, "effective_density_of_conduction_states_at_300_K_per_cm3": 1.9e+19, "conduction_bottom_at": "Γ", "distance_to_the_next_conduction_band_eV": 0.13, "hole_mass_mₑ": 1.4, "hole_masses_by_direction_mₑ": {"at 2° from a": 0.97, "along b": 1.6, "at 2° from the normal to the ab plane": 2.0}, "hole_density_of_states_mass_mₑ": 2.8, "effective_density_of_valence_states_at_300_K_per_cm3": 1.2e+20, "valence_top_at": "near k = (0.3, 0, 0.27)", "distance_to_the_next_valence_band_eV": 0.0}, "ground_state": {"method": "r²SCAN", "program": "dft", "energy_above_hull_meV_per_atom": 0, "magnetic_order": "none"}, "run_times": {"this_property": ["r²SCAN single point with band energies, 6 runs (28 atoms, 16 k-points): from 19 s (bands at 39 k-points) to 81 s (bands at 320 k-points) on 16 vCPUs (AMD EPYC), summing to 5.9 min.", "r²SCAN single point with band energies (28 atoms, 16 k-points, bands at 1 k-point): 20 s on 4 vCPUs (AMD EPYC).", "BoltzTraP2, band interpolation and Boltzmann transport (28 atoms, 10 bands, 708 irreducible k-points): 18 s on 4 vCPUs (AMD EPYC).", "Together these used 97 vCPU-minutes."]}}